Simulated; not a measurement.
{"formula": "Cu2InAlS4", "space_group": "I-42m", "property": "point defect", "of": {"defect": "interstitial H"}, "method": {"name": "HSE06 supercell at one k-point, with the atoms held where r²SCAN left them after a search in PBEsol, and corrected for its size", "program": "VASP 6.6.1, with our DFT code for the band gap and the permittivities, and pydefect 0.10.1 for the correction", "known_error": "Hydrogen's levels were 0.09 eV from measured ones on average in eight semiconductors."}, "notes": ["Charges from +1 to −1 were calculated, in a supercell of 48 atoms whose images lie 10.1 Å apart. There, at one mean-value k-point, away from Γ, VASP relaxed eleven defect structures with PBEsol, and then, with r²SCAN, the best at each charge that the defect held. A relaxation stops, often at its first step in the second functional, once it is predicted to gain under 4 meV more in the first or 8 meV in the second, and that gain is counted. One that runs out of steps may have up to 50 meV left. The size correction (after Kumagai and Oba) uses a static permittivity of 8.7 to 9.8 by axis.", "Only its likeliest places were calculated, so a lower one may have been missed. Only the nearest neighbours are listed, so longer bonds may be left out.", "The remaining notes are on the crystal's structure and ground state.", "r²SCAN puts Cu's and Ag's filled d levels too high, so such a compound's gap is typically 0.6 to 1.1 eV too narrow, and can close."], "values": {"host_band_gap_eV": 1.76, "stable_charges": [1, -1], "transition_levels": [{"charges": "+1/-1", "above_valence_band_eV": 1.18, "below_conduction_band_eV": 0.58}]}, "structure": {"cell": {"a": 5.416, "c": 10.739}, "sites": [["Cu", "4d", 0, 0.5, 0.25], ["In", "2a", 0, 0, 0], ["Al", "2b", 0, 0, 0.5], ["S", "8i", 0.2325, 0.2325, 0.3689]], "relaxed_in": "r²SCAN", "starting_structure": "a calculated one from the Alexandria database"}, "ground_state": {"method": "r²SCAN", "program": "our DFT code", "energy_above_hull_meV_per_atom": 4, "magnetic_order": "none"}, "notes_on_the_results": {"notes": ["VASP then ran HSE06 on four of the defect's structures and on the perfect cell, with the atoms held. Those are the states that were stable in r²SCAN or might become so, and the hybrid hasn't tested any other charge. The valence-band top is the perfect cell's highest level, moved by r²SCAN's step from its k-point to the true top, and the gap of 1.8 eV is HSE06's by our DFT code.", "As the Fermi level rises through the gap, the defect's charge goes from +1 to −1. (+1/−1) lies 1.18 eV above the valence-band top and 0.58 eV below the conduction-band bottom. It takes more than one electron at once (negative U), and there the charge 0 lies 0.54 eV higher by a hydrogen-like estimate.", "Counting from the valence-band top, the study from r²SCAN's energies, in the same gap, has (+1/−1) at 1.19 eV.", "At a charge of +1, it has 1 S at 1.39 Å, and one Cu atom has moved 0.7 Å away from it. At a charge of −1, it has 1 Al at 1.71 Å and 1 In at 1.90 Å."]}, "run_times": {"this_property": ["Our DFT code, r²SCAN single point (8 atoms, 75 k-points): 8 s on 4 vCPUs (AMD EPYC).", "Our DFT code, HSE06 single point with band energies (8 atoms, 5×5×5 k-mesh, bands at 1 k-point): 44 s on 16 vCPUs (AMD EPYC).", "Our DFT code, r²SCAN single point with band energies (8 atoms, 147 k-points, bands at 4 k-points): 9 s on 4 vCPUs (AMD EPYC).", "Our DFT code, r²SCAN DFPT Γ-point phonons, permittivity and Born charges with their ground state (8 atoms, 147 k-points, 9×9×9 k-mesh for the density and further k-points of its own for the field's response): 49 s on 16 vCPUs (AMD EPYC).", "pydefect, finite-size charge corrections, 19 runs: 2 to 3 s each on 4 vCPUs, summing to 39 s.", "Its runs, timed or not, include those on the perfect crystal, and the semilocal search for the defect's structures."]}}